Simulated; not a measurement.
{"material": "amorphous SiO₂/largely crystalline HfO₂ with an oxide layer of 50% Lu and 50% Nb, at 3.6×10¹⁴ cations/cm²", "family": "thinner and thicker dipole layers between amorphous silica and largely crystalline hafnia", "design": {"dopant": "Lu", "codopant": "Nb", "share": 50, "cations": 4}, "added_cations_1e14_per_cm2": {"Lu": 1.81, "Nb": 1.81}, "method": "Learned potentials made this structure. NEP89 quenched the two films, and PET-MAD relaxed them, and then, with every mass set to 25 u, melted the middle of the stack at 5000 K, held it at 3200 K for 4.5 ps, cooled it to 1400 K in 9 ps and then to 100 K, and relaxed it. r²SCAN at 500 eV (PAW, Γ point, dipole correction) then relaxed it for up to 12 steps, towards 0.12 eV/Å. Atoms tagged 0 stayed where the potentials put them, and those tagged 2 moved as one body. The undoped stacks' and crystalline oxides' values were calculated beforehand in the DFT code, with the same PAW files. A threshold shift is the vacuum step of a blank, which is the same stack with a layer of HfO₂, less this stack's. The blank's layer has as many cations as this one. What HSE06 adds to the blank is taken from a blank with eight. No cell was tested for whether bonds still join the silica to the hafnia.", "check_against_measurements": "At this dose the method failed its check. With La, Al and Y, mean shifts from the blank were 0.165 V off, where predicting no shift gives 0.166, though the three came out in the measured order. From the stack with no layer, which wasn't the check's zero, they were 0.05 V off. The measured values were interpolated or scaled from other doses, and the other elements and quantities are unchecked at this one. No measured shift was compared for Lu. No measured shift was compared for Nb.", "limits": "There is no silicon channel, gate metal or fixed charge, and the layer was put at the interface by hand. The potentials have no explicit long-range electrostatics. PET-MAD's energies favour large dipoles more than r²SCAN's do, so it probably exaggerates differences between layers. The slab's free faces can set its gap. The melt's height is fixed by an assumed volume for each oxide, which the added thickness mostly repeats.", "note": "This is one small glass. Its step scatters from glass to glass by 0.6 to 1.2 V, depending on the layer, so only the mean of many is a prediction. A state's shares are as the DFT code divides it among the atoms, and another division would give other shares.", "zero_of_the_shifts": "The blank only adds HfO₂ to HfO₂, which should shift nothing, yet its vacuum step lies 0.21 ± 0.05 V from that of the stack with no layer, for an unknown cause. So the zero of these shifts is unsure by about that much, and those from the blank were mostly more negative than the measured ones. This layer's mean shift is negative from the blank and positive from the stack with no layer, so the calculation doesn't show which way it moves a threshold.", "threshold_shift_of_all_cells_V": {"mean": -0.045, "standard_error": 0.076, "cells": 127, "mean_from_the_stack_with_no_layer": 0.175}, "r2SCAN": {"vacuum_step_hafnia_less_silica_eV": 0.264, "slab_gap_eV": 2.65, "highest_filled_state_shares": {"Si": 0.0, "O": 0.96, "Hf": 0.04, "Nb": 0.0, "Lu": 0.0}, "lowest_empty_state_shares": {"Si": 0.01, "O": 0.33, "Hf": 0.04, "Nb": 0.61, "Lu": 0.01}, "threshold_shift_V": -1.92, "largest_force_left_eV_per_angstrom": 0.115, "dopants": {"Lu": {"effective_coordination_number": 5.05, "oxygen_bond_angstrom": 2.223, "share_of_its_oxygens_on_Si": 0.64, "share_of_its_oxygens_on_Hf": 0.55}, "Nb": {"effective_coordination_number": 4.72, "oxygen_bond_angstrom": 1.939, "share_of_its_oxygens_on_Si": 0.33, "share_of_its_oxygens_on_Hf": 0.56}}, "Si_O_Si_bridges": 39, "oxygens_on_one_Si": 17, "O_O_bonds": 0}, "structure_from_the_learned_potentials": {"cell_angstrom": [10.5, 10.5, 28.0], "elements": "Si O O Si O O Si O O O O O O O O O O O Si Si O Si O O O O Si Si O O Si O O Si Si O Si O Si Si O O O O Si Si O O O O O O O Si Si O O O Si Si Si O O Si O O O Si O O O Si O O O O Hf O O O O Hf O O O O Hf O O O O O O Hf O Hf O O Hf O O O O Hf Hf Hf Hf Hf O Hf Hf Hf Hf O Hf Hf Hf O Hf O O O O Hf O Hf O O O O O O O O O O Hf O O Hf O Hf O O O Nb Lu O Nb Lu O O O O O O", "tags": "001001101000110110010000100110111011001001111000011011011100100101110101111211211112112222121222212212221121211121221122111221112212122211222112111111111111", "positions_angstrom": [[9.808, 4.388, 6.124], [6.827, 3.411, 7.918], [8.741, 6.394, 12.049], [0.954, 9.727, 6.571], [6.502, 7.398, 5.575], [4.991, 6.996, 9.919], [2.886, 4.368, 8.786], [2.878, 5.903, 8.48], [8.494, 7.539, 9.917], [0.759, 0.532, 5.586], [5.803, 4.938, 6.127], [9.678, 7.114, 7.579], [3.854, 4.238, 13.607], [2.967, 1.751, 11.709], [9.866, 4.404, 7.739], [2.731, 8.118, 9.357], [2.741, 9.745, 16.212], [4.779, 7.23, 7.412], [6.358, 0.833, 6.559], [9.205, 1.766, 10.951], [8.28, 4.0, 5.73], [10.03, 7.358, 6.016], [0.396, 3.266, 5.631], [7.738, 0.859, 7.458], [6.585, 4.766, 10.012], [0.888, 8.255, 5.89], [6.811, 3.658, 6.321], [9.716, 6.81, 10.892], [1.833, 10.022, 10.85], [4.859, 0.7, 7.275], [10.379, 4.195, 9.249], [2.893, 7.972, 12.099], [6.295, 4.137, 12.531], [3.263, 0.778, 7.71], [5.916, 3.57, 9.274], [4.42, 10.022, 11.346], [3.914, 7.117, 8.756], [10.159, 9.804, 7.593], [6.331, 2.578, 11.982], [6.037, 6.415, 6.771], [4.265, 3.652, 8.737], [0.607, 8.979, 15.291], [5.728, 2.428, 10.444], [1.502, 3.728, 9.136], [5.25, 5.052, 13.417], [0.844, 1.93, 6.436], [7.196, 6.24, 7.929], [6.655, 10.052, 5.578], [10.175, 5.834, 5.449], [10.279, 1.466, 12.14], [10.352, 5.592, 10.008], [2.39, 1.992, 6.999], [0.479, 7.816, 10.986], [3.17, 0.442, 10.792], [7.415, 8.677, 5.973], [5.5, 1.813, 13.173], [1.339, 3.186, 13.504], [3.303, 0.982, 9.279], [9.21, 0.554, 8.105], [8.287, 7.394, 8.347], [0.282, 1.944, 13.619], [6.299, 2.237, 5.715], [8.869, 8.301, 5.328], [1.989, 8.399, 10.808], [10.222, 1.77, 7.636], [5.191, 4.262, 17.148], [7.838, 2.0, 11.804], [6.474, 4.41, 16.114], [7.6, 8.695, 7.615], [9.086, 0.639, 9.75], [2.43, 9.941, 7.239], [1.376, 10.402, 15.601], [4.899, 1.167, 16.914], [0.55, 6.96, 17.028], [3.672, 7.938, 17.786], [6.184, 9.02, 22.661], [3.847, 2.785, 17.254], [2.167, 3.022, 18.224], [2.686, 9.023, 22.662], [9.656, 5.463, 18.934], [0.401, 4.287, 16.083], [2.27, 7.563, 15.984], [7.893, 1.547, 17.27], [4.43, 6.617, 20.658], [7.89, 4.793, 16.894], [6.065, 6.845, 17.083], [4.429, 2.62, 22.234], [9.682, 6.581, 22.619], [0.932, 9.342, 20.849], [2.682, 3.768, 22.672], [5.953, 5.387, 14.901], [6.18, 1.327, 22.605], [2.715, 0.259, 18.834], [2.683, 10.457, 21.129], [0.924, 1.372, 20.649], [6.184, 10.458, 21.132], [4.428, 1.367, 20.649], [3.786, 10.436, 13.881], [9.684, 10.462, 21.135], [9.684, 9.025, 22.667], [8.46, 9.921, 16.208], [4.433, 9.34, 20.843], [7.933, 1.371, 20.653], [4.434, 7.874, 22.239], [0.894, 1.433, 18.577], [9.095, 3.015, 16.464], [0.93, 2.62, 22.239], [2.016, 4.636, 14.837], [6.177, 3.768, 22.662], [0.903, 4.965, 17.977], [7.876, 6.276, 18.517], [9.424, 8.172, 16.167], [7.935, 7.874, 22.24], [8.485, 8.12, 18.009], [6.18, 5.208, 21.138], [2.681, 5.209, 21.145], [4.371, 6.146, 18.33], [2.877, 5.558, 16.567], [0.933, 7.876, 22.244], [9.68, 1.329, 22.61], [1.681, 6.478, 14.424], [10.15, 3.017, 18.164], [6.139, 8.891, 13.613], [9.682, 5.211, 21.146], [7.936, 6.62, 20.657], [3.46, 1.957, 13.575], [9.796, 0.118, 19.01], [4.144, 7.752, 14.832], [7.933, 4.094, 20.852], [7.936, 9.342, 20.847], [2.656, 5.39, 19.036], [2.683, 6.581, 22.615], [3.077, 2.748, 15.498], [2.678, 1.326, 22.6], [0.932, 4.095, 20.857], [6.186, 6.578, 22.61], [8.029, 10.244, 18.221], [6.103, 10.104, 18.906], [4.428, 4.091, 20.847], [7.93, 2.622, 22.239], [9.68, 3.771, 22.671], [4.284, 9.906, 17.883], [6.153, 5.482, 19.121], [0.928, 6.622, 20.661], [9.628, 3.113, 10.148], [6.035, 7.783, 15.386], [6.674, 6.431, 11.126], [0.663, 0.829, 16.685], [4.352, 8.936, 12.983], [6.687, 0.844, 15.551], [1.378, 0.8, 14.198], [5.276, 6.49, 12.724], [6.946, 3.014, 15.457], [5.817, 9.409, 16.291], [9.574, 2.19, 14.667], [7.943, 7.391, 15.178]]}, "structure_after_r2SCAN": {"cell_angstrom": [10.5, 10.5, 28.0], "elements": "Si O O Si O O Si O O O O O O O O O O O Si Si O Si O O O O Si Si O O Si O O Si Si O Si O Si Si O O O O Si Si O O O O O O O Si Si O O O Si Si Si O O Si O O O Si O O O Si O O O O Hf O O O O Hf O O O O Hf O O O O O O Hf O Hf O O Hf O O O O Hf Hf Hf Hf Hf O Hf Hf Hf Hf O Hf Hf Hf O Hf O O O O Hf O Hf O O O O O O O O O O Hf O O Hf O Hf O O O Nb Lu O Nb Lu O O O O O O", "tags": "001001101000110110010000100110111011001001111000011011011100100101110101111211211112112222121222212212221121211121221122111221112212122211222112111111111111", "positions_angstrom": [[9.808, 4.388, 6.124], [6.827, 3.411, 7.918], [8.741, 6.398, 12.057], [0.954, 9.727, 6.571], [6.502, 7.398, 5.575], [4.978, 7.019, 9.936], [2.883, 4.366, 8.792], [2.878, 5.903, 8.48], [8.49, 7.527, 9.912], [0.759, 0.532, 5.586], [5.803, 4.938, 6.127], [9.678, 7.114, 7.579], [3.79, 4.026, 13.447], [2.918, 1.723, 11.668], [9.866, 4.404, 7.739], [2.723, 8.132, 9.284], [2.555, 9.535, 15.954], [4.779, 7.23, 7.412], [6.358, 0.833, 6.559], [9.179, 1.702, 10.883], [8.28, 4.0, 5.73], [10.03, 7.358, 6.016], [0.396, 3.266, 5.631], [7.738, 0.859, 7.458], [6.495, 4.791, 10.028], [0.888, 8.255, 5.89], [6.811, 3.658, 6.321], [9.706, 6.794, 10.885], [1.778, 10.01, 10.76], [4.859, 0.7, 7.275], [10.362, 4.166, 9.249], [2.852, 7.91, 11.982], [6.292, 3.962, 12.506], [3.263, 0.778, 7.71], [5.91, 3.563, 9.271], [4.356, 9.997, 11.248], [3.914, 7.117, 8.756], [10.159, 9.804, 7.593], [6.321, 2.427, 11.929], [6.037, 6.415, 6.771], [4.265, 3.652, 8.737], [0.448, 8.776, 14.974], [5.764, 2.362, 10.372], [1.495, 3.736, 9.15], [5.194, 4.822, 13.35], [0.844, 1.93, 6.436], [7.196, 6.24, 7.929], [6.655, 10.052, 5.578], [10.175, 5.834, 5.449], [10.306, 1.34, 11.963], [10.309, 5.548, 10.024], [2.39, 1.992, 6.999], [0.453, 7.808, 10.901], [3.116, 0.43, 10.747], [7.415, 8.677, 5.973], [5.48, 1.614, 13.064], [1.296, 3.034, 13.372], [3.287, 1.015, 9.26], [9.21, 0.554, 8.105], [8.287, 7.394, 8.347], [0.245, 1.8, 13.454], [6.299, 2.237, 5.715], [8.869, 8.301, 5.328], [1.957, 8.395, 10.724], [10.222, 1.77, 7.636], [4.965, 3.828, 17.054], [7.832, 1.872, 11.765], [6.223, 4.05, 16.036], [7.6, 8.695, 7.615], [9.049, 0.565, 9.717], [2.43, 9.941, 7.239], [1.195, 10.184, 15.355], [4.778, 0.915, 16.452], [0.423, 6.784, 16.773], [3.505, 7.794, 17.546], [5.955, 8.902, 22.365], [3.598, 2.334, 17.254], [1.847, 2.961, 17.961], [2.457, 8.904, 22.367], [9.419, 5.288, 18.676], [0.231, 4.161, 15.872], [2.13, 7.396, 15.731], [7.749, 1.242, 16.876], [4.202, 6.499, 20.362], [7.638, 4.526, 16.744], [5.886, 6.69, 16.868], [4.2, 2.501, 21.939], [9.453, 6.463, 22.324], [0.704, 9.224, 20.554], [2.453, 3.65, 22.376], [5.713, 5.123, 14.892], [5.951, 1.208, 22.31], [2.731, 0.464, 18.277], [2.454, 10.339, 20.833], [0.696, 1.253, 20.354], [5.956, 10.339, 20.837], [4.199, 1.248, 20.353], [3.802, 10.377, 13.84], [9.455, 10.343, 20.84], [9.455, 8.906, 22.371], [8.37, 9.634, 15.832], [4.204, 9.222, 20.548], [7.704, 1.252, 20.357], [4.205, 7.755, 21.943], [0.624, 1.322, 18.276], [8.854, 2.789, 16.184], [0.701, 2.501, 21.944], [1.889, 4.471, 14.732], [5.948, 3.65, 22.366], [0.656, 4.806, 17.778], [7.644, 6.094, 18.256], [9.28, 7.904, 15.824], [7.706, 7.755, 21.944], [8.343, 7.889, 17.671], [5.952, 5.09, 20.842], [2.452, 5.09, 20.849], [4.129, 5.972, 18.057], [2.859, 5.479, 16.295], [0.704, 7.757, 21.948], [9.452, 1.211, 22.314], [1.563, 6.282, 14.182], [9.846, 2.814, 17.901], [6.094, 8.799, 13.38], [9.454, 5.093, 20.85], [7.707, 6.501, 20.361], [3.38, 1.864, 13.55], [9.561, -0.045, 18.711], [4.014, 7.666, 14.58], [7.704, 3.975, 20.556], [7.708, 9.224, 20.551], [2.408, 5.285, 18.762], [2.454, 6.462, 22.32], [2.905, 2.585, 15.447], [2.45, 1.208, 22.304], [0.703, 3.977, 20.562], [5.957, 6.46, 22.314], [7.855, 9.978, 17.847], [5.934, 9.955, 18.603], [4.199, 3.972, 20.551], [7.702, 2.504, 21.943], [9.451, 3.652, 22.376], [4.213, 9.714, 17.493], [5.915, 5.317, 18.837], [0.7, 6.504, 20.366], [9.563, 3.068, 10.087], [5.907, 7.446, 15.129], [6.67, 6.463, 11.162], [0.457, 0.605, 16.426], [4.294, 8.894, 12.883], [6.479, 0.552, 15.108], [1.314, 0.626, 13.995], [5.314, 6.317, 12.783], [6.775, 2.777, 15.222], [5.762, 9.126, 16.036], [9.482, 2.023, 14.417], [7.77, 7.082, 14.865]]}, "run_times": ["melt and quench of 2 cells with the learned potential PET-MAD, 64 runs (156 atoms): 2,317 to 8,830 s each on 4 vCPUs (AMD EPYC, Intel Xeon).", "r²SCAN relaxation, 128 runs (156 atoms): 82 to 700 s each on 16 vCPUs (AMD EPYC, Intel Xeon).", "HSE06 single point, 4 runs (156 atoms): 394 to 645 s each on 16 vCPUs (AMD EPYC, Intel Xeon)."]}